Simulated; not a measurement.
{"material": "amorphous Mg₀.₆Be₀.₄O₁ on GaN", "family": "amorphous insulators on GaN and silicon carbide", "design": {"channel": "GaN", "host": "Mg", "guest": "Be", "share": 0.4, "nitrogen": 0}, "what": "one periodic stack of amorphous Mg₀.₆Be₀.₄O₁ and GaN(0001), with two interfaces", "formula": "Be29Ga120Mg44H18N120O82", "method": "Quenched from the melt with the learned potential PET-MAD, and partly relaxed in r²SCAN with the channel's inner planes held. The barriers use this stack's line-up, HSE06 edges for the channel, and dielectric-dependent PBE0 edges for the vibrating glass. The channel is two mirrored halves, whose backs are capped with hydrogen and face each other across a gap.", "check_against_measurements": {"summary": "Barriers for holes were compared with 18 photoemission values from three groups, mostly of simple oxides on GaN. A change of insulator within one group's values was 0.63 eV off, against 1.03 eV for predicting no change, but among the metal oxides alone it was hardly better than predicting no change. Barriers for electrons failed the same check (1.6 eV off, no better than no change), and oxynitrides, the interface's own dipole and the other properties are unchecked.", "properties": {"barrier for holes": {"bar": "missed, with an error in a change of 0.63 eV, where 0.5 was allowed and predicting no change gives 1.03", "least_change_taken_as_resolved": "0.65 eV"}}, "failed": {"barrier for electrons": "an error in a change of 1.63 eV, against a bar of 0.50 and 1.60 for predicting no change"}}, "known_limit": "Against 12 measured cases on GaN and SiC, ten of this method's conduction edges were within about 0.8 eV, as often high as low. MgO's was about 3 eV too low, and that of an oxide of Al and Ti 1.5 eV too high. So a change in the barrier for electrons between insulators was no better than predicting none.", "caveats": ["By our own rule, a cell is partly crystallised if its cations' strongest Bragg peak is over half a perfect crystal's. Glassy ones have 0.15 to 0.4 of it, and some lie between.", "The hybrid's gaps of these glasses can miss those of real films by about 2 eV either way. Silica's is 9.9 eV against a measured 8.9 (Afanas'ev and Stesmans, 2000), and MgO's barriers on GaN are 2.3 eV for holes and 0.1 for electrons, against a measured 1.2 and 2.8 (Supardan and colleagues, 2019)."], "why_null": "On GaN, this method put the conduction edge about 3 eV too low for MgO, and 1.5 eV too high for an oxide of Al and Ti, so it gives no barrier for electrons for insulators like those.", "against_photoemission": "This very pair wasn't compared. In the check's MgO on GaN, the insulator's conduction edge over the channel's valence edge is 2.91 eV below one group's measured value, and the barrier for holes is 1.12 eV above one group's measured value. This design may miss by another amount.", "quench_ps": 13.8, "partly_crystallised": false, "strongest_bragg_peak_of_the_cations": 0.23, "barriers_ev": {"electrons": null, "holes": 1.987}, "r2scan_gap_at_one_k_point_ev": 2.427, "largest_force_left_ev_angstrom": 0.039, "structure_from_learned_potential": {"lattice_angstrom": [[9.567, 5.524, 0.0], [-9.567, 5.524, 0.0], [0.0, 0.0, 46.283]], "sites_fractional": [["Ga", 0.9989, 0.5013, 0.6038], ["Ga", 0.1666, 0.8376, 0.606], ["Ga", 0.0057, 0.0093, 0.6066], ["Ga", 0.1696, 0.3371, 0.6081], ["Ga", 0.3323, 0.6704, 0.6069], ["Ga", 0.3333, 0.1709, 0.6054], ["Ga", 0.5023, 0.5008, 0.6081], ["Ga", 0.6615, 0.8368, 0.6076], ["Ga", 0.497, 0.0028, 0.6051], ["Ga", 0.6677, 0.3345, 0.6052], ["Ga", 0.8353, 0.6742, 0.6046], ["Ga", 0.827, 0.162, 0.6047], ["N", 0.1651, 0.6692, 0.5921], ["N", 0.3313, 0.003, 0.5917], ["N", 0.1683, 0.1732, 0.5916], ["N", 0.3359, 0.5032, 0.5934], ["N", 0.4974, 0.8351, 0.5921], ["N", 0.5021, 0.3365, 0.5925], ["N", 0.6656, 0.6711, 0.5936], ["N", 0.833, 0.9979, 0.5926], ["N", 0.6652, 0.1691, 0.5911], ["N", 0.833, 0.5044, 0.5912], ["N", 0.0013, 0.8401, 0.5923], ["N", 0.9994, 0.3323, 0.5935], ["Ga", 0.1673, 0.6676, 0.55], ["Ga", 0.3331, 0.0005, 0.5499], ["Ga", 0.1668, 0.1676, 0.55], ["Ga", 0.3337, 0.5002, 0.551], ["Ga", 0.4997, 0.8332, 0.5502], ["Ga", 0.5002, 0.334, 0.5502], ["Ga", 0.6658, 0.6672, 0.5507], ["Ga", 0.8333, 0.9988, 0.5503], ["Ga", 0.6663, 0.167, 0.5495], ["Ga", 0.833, 0.5004, 0.5495], ["Ga", 0.0006, 0.8347, 0.5501], ["Ga", 0.0007, 0.3328, 0.5504], ["N", 0.0, 0.5, 0.5363], ["N", 0.1667, 0.8333, 0.5363], ["N", 0.0, 0.0, 0.5363], ["N", 0.1667, 0.3333, 0.5363], ["N", 0.3333, 0.6667, 0.5363], ["N", 0.3333, 0.1667, 0.5363], ["N", 0.5, 0.5, 0.5363], ["N", 0.6667, 0.8333, 0.5363], ["N", 0.5, 0.0, 0.5363], ["N", 0.6667, 0.3333, 0.5363], ["N", 0.8333, 0.6667, 0.5363], ["N", 0.8333, 0.1667, 0.5363], ["Ga", 0.0, 0.5, 0.494], ["Ga", 0.1667, 0.8333, 0.494], ["Ga", 0.0, 0.0, 0.494], ["Ga", 0.1667, 0.3333, 0.494], ["Ga", 0.3333, 0.6667, 0.494], ["Ga", 0.3333, 0.1667, 0.494], ["Ga", 0.5, 0.5, 0.494], ["Ga", 0.6667, 0.8333, 0.494], ["Ga", 0.5, 0.0, 0.494], ["Ga", 0.6667, 0.3333, 0.494], ["Ga", 0.8333, 0.6667, 0.494], ["Ga", 0.8333, 0.1667, 0.494], ["N", 0.1667, 0.6667, 0.4802], ["N", 0.3333, 1.0, 0.4802], ["N", 0.1667, 0.1667, 0.4802], ["N", 0.3333, 0.5, 0.4802], ["N", 0.5, 0.8333, 0.4802], ["N", 0.5, 0.3333, 0.4802], ["N", 0.6667, 0.6667, 0.4802], ["N", 0.8333, 1.0, 0.4802], ["N", 0.6667, 0.1667, 0.4802], ["N", 0.8333, 0.5, 0.4802], ["N", 0.0, 0.8333, 0.4802], ["N", 1.0, 0.3333, 0.4802], ["Ga", 0.1667, 0.6667, 0.4379], ["Ga", 0.3333, 1.0, 0.4379], ["Ga", 0.1667, 0.1667, 0.4379], ["Ga", 0.3333, 0.5, 0.4379], ["Ga", 0.5, 0.8333, 0.4379], ["Ga", 0.5, 0.3333, 0.4379], ["Ga", 0.6667, 0.6667, 0.4379], ["Ga", 0.8333, 1.0, 0.4379], ["Ga", 0.6667, 0.1667, 0.4379], ["Ga", 0.8333, 0.5, 0.4379], ["Ga", 0.0, 0.8333, 0.4379], ["Ga", 1.0, 0.3333, 0.4379], ["N", 0.0, 0.5, 0.424], ["N", 0.1667, 0.8333, 0.424], ["N", 0.0, 0.0, 0.424], ["N", 0.1667, 0.3333, 0.424], ["N", 0.3333, 0.6667, 0.424], ["N", 0.3333, 0.1667, 0.424], ["N", 0.5, 0.5, 0.424], ["N", 0.6667, 0.8333, 0.424], ["N", 0.5, 0.0, 0.424], ["N", 0.6667, 0.3333, 0.424], ["N", 0.8333, 0.6667, 0.424], ["N", 0.8333, 0.1667, 0.424], ["Ga", 0.0, 0.5, 0.3818], ["Ga", 0.1667, 0.8333, 0.3818], ["Ga", 0.0, 0.0, 0.3818], ["Ga", 0.1667, 0.3333, 0.3818], ["Ga", 0.3333, 0.6667, 0.3818], ["Ga", 0.3333, 0.1667, 0.3818], ["Ga", 0.5, 0.5, 0.3818], ["Ga", 0.6667, 0.8333, 0.3818], ["Ga", 0.5, 0.0, 0.3818], ["Ga", 0.6667, 0.3333, 0.3818], ["Ga", 0.8333, 0.6667, 0.3818], ["Ga", 0.8333, 0.1667, 0.3818], ["N", 0.1667, 0.6667, 0.3679], ["N", 0.3333, 1.0, 0.3679], ["N", 0.1667, 0.1667, 0.3679], ["N", 0.3333, 0.5, 0.3679], ["N", 0.5, 0.8333, 0.3679], ["N", 0.5, 0.3333, 0.3679], ["N", 0.6667, 0.6667, 0.3679], ["N", 0.8333, 1.0, 0.3679], ["N", 0.6667, 0.1667, 0.3679], ["N", 0.8333, 0.5, 0.3679], ["N", 0.0, 0.8333, 0.3679], ["N", 1.0, 0.3333, 0.3679], ["H", 0.3333, 1.0, 0.3459], ["H", 0.1667, 0.1667, 0.3459], ["H", 0.3333, 0.5, 0.3459], ["H", 0.5, 0.8333, 0.3459], ["H", 0.6667, 0.6667, 0.3459], ["H", 0.6667, 0.1667, 0.3459], ["H", 0.8333, 0.5, 0.3459], ["H", 0.0, 0.8333, 0.3459], ["H", 1.0, 0.3333, 0.3459], ["Ga", 0.0101, 0.5032, 0.9991], ["Ga", 0.1743, 0.8389, 0.0002], ["Ga", 0.0077, 0.0027, 0.0024], ["Ga", 0.173, 0.3307, 0.9988], ["Ga", 0.3397, 0.6668, 0.9983], ["Ga", 0.339, 0.1672, 0.0011], ["Ga", 0.5107, 0.5036, 0.9998], ["Ga", 0.6733, 0.837, 0.0007], ["Ga", 0.5051, 0.0018, 0.0005], ["Ga", 0.6766, 0.3387, 0.001], ["Ga", 0.8458, 0.6717, 0.001], ["Ga", 0.8427, 0.1695, 0.9992], ["N", 0.175, 0.6708, 0.013], ["N", 0.3405, 0.0027, 0.0147], ["N", 0.1741, 0.1696, 0.0148], ["N", 0.339, 0.4998, 0.0126], ["N", 0.5037, 0.8332, 0.0135], ["N", 0.5063, 0.335, 0.0139], ["N", 0.6754, 0.6702, 0.0139], ["N", 0.8398, 0.0033, 0.0143], ["N", 0.6749, 0.1686, 0.0134], ["N", 0.8441, 0.5039, 0.0142], ["N", 0.0085, 0.8374, 0.0152], ["N", 0.0085, 0.3357, 0.0132], ["Ga", 0.1678, 0.6672, 0.0555], ["Ga", 0.3341, 0.0002, 0.0564], ["Ga", 0.1678, 0.1677, 0.0566], ["Ga", 0.3338, 0.4999, 0.0554], ["Ga", 0.4999, 0.8329, 0.0559], ["Ga", 0.5007, 0.3336, 0.0561], ["Ga", 0.6678, 0.6671, 0.0561], ["Ga", 0.8339, 0.0007, 0.0563], ["Ga", 0.6679, 0.1668, 0.0558], ["Ga", 0.8351, 0.5006, 0.0562], ["Ga", 0.0011, 0.8337, 0.0568], ["Ga", 0.0011, 0.3337, 0.0556], ["N", 0.0, 0.5, 0.0699], ["N", 0.1667, 0.8333, 0.0699], ["N", 0.0, 0.0, 0.0699], ["N", 0.1667, 0.3333, 0.0699], ["N", 0.3333, 0.6667, 0.0699], ["N", 0.3333, 0.1667, 0.0699], ["N", 0.5, 0.5, 0.0699], ["N", 0.6667, 0.8333, 0.0699], ["N", 0.5, 0.0, 0.0699], ["N", 0.6667, 0.3333, 0.0699], ["N", 0.8333, 0.6667, 0.0699], ["N", 0.8333, 0.1667, 0.0699], ["Ga", 0.0, 0.5, 0.1122], ["Ga", 0.1667, 0.8333, 0.1122], ["Ga", 0.0, 0.0, 0.1122], ["Ga", 0.1667, 0.3333, 0.1122], ["Ga", 0.3333, 0.6667, 0.1122], ["Ga", 0.3333, 0.1667, 0.1122], ["Ga", 0.5, 0.5, 0.1122], ["Ga", 0.6667, 0.8333, 0.1122], ["Ga", 0.5, 0.0, 0.1122], ["Ga", 0.6667, 0.3333, 0.1122], ["Ga", 0.8333, 0.6667, 0.1122], ["Ga", 0.8333, 0.1667, 0.1122], ["N", 0.1667, 0.6667, 0.1261], ["N", 0.3333, 1.0, 0.1261], ["N", 0.1667, 0.1667, 0.1261], ["N", 0.3333, 0.5, 0.1261], ["N", 0.5, 0.8333, 0.1261], ["N", 0.5, 0.3333, 0.1261], ["N", 0.6667, 0.6667, 0.1261], ["N", 0.8333, 1.0, 0.1261], ["N", 0.6667, 0.1667, 0.1261], ["N", 0.8333, 0.5, 0.1261], ["N", 0.0, 0.8333, 0.1261], ["N", 1.0, 0.3333, 0.1261], ["Ga", 0.1667, 0.6667, 0.1683], ["Ga", 0.3333, 1.0, 0.1683], ["Ga", 0.1667, 0.1667, 0.1683], ["Ga", 0.3333, 0.5, 0.1683], ["Ga", 0.5, 0.8333, 0.1683], ["Ga", 0.5, 0.3333, 0.1683], ["Ga", 0.6667, 0.6667, 0.1683], ["Ga", 0.8333, 1.0, 0.1683], ["Ga", 0.6667, 0.1667, 0.1683], ["Ga", 0.8333, 0.5, 0.1683], ["Ga", 0.0, 0.8333, 0.1683], ["Ga", 1.0, 0.3333, 0.1683], ["N", 0.0, 0.5, 0.1822], ["N", 0.1667, 0.8333, 0.1822], ["N", 0.0, 0.0, 0.1822], ["N", 0.1667, 0.3333, 0.1822], ["N", 0.3333, 0.6667, 0.1822], ["N", 0.3333, 0.1667, 0.1822], ["N", 0.5, 0.5, 0.1822], ["N", 0.6667, 0.8333, 0.1822], ["N", 0.5, 0.0, 0.1822], ["N", 0.6667, 0.3333, 0.1822], ["N", 0.8333, 0.6667, 0.1822], ["N", 0.8333, 0.1667, 0.1822], ["Ga", 0.0, 0.5, 0.2245], ["Ga", 0.1667, 0.8333, 0.2245], ["Ga", 0.0, 0.0, 0.2245], ["Ga", 0.1667, 0.3333, 0.2245], ["Ga", 0.3333, 0.6667, 0.2245], ["Ga", 0.3333, 0.1667, 0.2245], ["Ga", 0.5, 0.5, 0.2245], ["Ga", 0.6667, 0.8333, 0.2245], ["Ga", 0.5, 0.0, 0.2245], ["Ga", 0.6667, 0.3333, 0.2245], ["Ga", 0.8333, 0.6667, 0.2245], ["Ga", 0.8333, 0.1667, 0.2245], ["N", 0.1667, 0.6667, 0.2383], ["N", 0.3333, 1.0, 0.2383], ["N", 0.1667, 0.1667, 0.2383], ["N", 0.3333, 0.5, 0.2383], ["N", 0.5, 0.8333, 0.2383], ["N", 0.5, 0.3333, 0.2383], ["N", 0.6667, 0.6667, 0.2383], ["N", 0.8333, 1.0, 0.2383], ["N", 0.6667, 0.1667, 0.2383], ["N", 0.8333, 0.5, 0.2383], ["N", 0.0, 0.8333, 0.2383], ["N", 1.0, 0.3333, 0.2383], ["H", 0.3333, 1.0, 0.2603], ["H", 0.1667, 0.1667, 0.2603], ["H", 0.3333, 0.5, 0.2603], ["H", 0.5, 0.8333, 0.2603], ["H", 0.6667, 0.6667, 0.2603], ["H", 0.6667, 0.1667, 0.2603], ["H", 0.8333, 0.5, 0.2603], ["H", 0.0, 0.8333, 0.2603], ["H", 1.0, 0.3333, 0.2603], ["Mg", 0.8353, 0.918, 0.7901], ["O", 0.8412, 0.844, 0.6874], ["O", 0.9716, 0.5005, 0.6445], ["O", 0.8008, 0.9421, 0.7478], ["Be", 0.6747, 0.6464, 0.8269], ["Mg", 0.3695, 0.3407, 0.9414], ["O", 0.3566, 0.5168, 0.7663], ["O", 0.0039, 0.7097, 0.7454], ["O", 0.7097, 0.1619, 0.8513], ["O", 0.6338, 0.9852, 0.6902], ["O", 0.8674, 0.5161, 0.9159], ["O", 0.5274, 0.8717, 0.912], ["Be", 0.2985, 0.6341, 0.8346], ["O", 0.1782, 0.8617, 0.9605], ["Mg", 0.3509, 0.1891, 0.8839], ["Mg", 0.6872, 0.6527, 0.6708], ["O", 0.7967, 0.3018, 0.7029], ["O", 0.7208, 0.5486, 0.8152], ["Mg", 0.52, 0.1815, 0.9442], ["Mg", 0.6694, 0.0056, 0.7596], ["O", 0.2044, 0.5068, 0.854], ["Be", 0.2406, 0.9299, 0.9048], ["Mg", 0.3285, 0.1986, 0.7184], ["O", 0.6599, 0.6372, 0.7483], ["Be", 0.0786, 0.1191, 0.8548], ["O", 0.2257, 0.476, 0.7011], ["Be", 0.068, 0.733, 0.714], ["O", 0.65, 0.8619, 0.6472], ["O", 0.2041, 0.7748, 0.9077], ["O", 0.8092, 0.3313, 0.7952], ["Be", 0.6365, 0.0172, 0.6556], ["Mg", 0.6566, 0.1379, 0.8107], ["O", 0.9678, 0.0946, 0.915], ["O", 0.9537, 0.8314, 0.7954], ["Mg", 0.5768, 0.5032, 0.8815], ["O", 0.0236, 0.0139, 0.962], ["Mg", 0.6129, 0.8629, 0.8296], ["Mg", 0.3433, 0.0183, 0.6638], ["O", 0.661, 0.7489, 0.8058], ["O", 0.2646, 0.7972, 0.7408], ["O", 0.6863, 0.349, 0.9614], ["O", 0.1673, 0.8407, 0.646], ["Mg", 0.0787, 0.9089, 0.83], ["O", 0.0351, 0.0363, 0.6466], ["Be", 0.1968, 0.1864, 0.6578], ["O", 0.3496, 0.2783, 0.7834], ["Mg", 0.5253, 0.7374, 0.8825], ["Be", 0.0359, 0.2271, 0.8929], ["O", 0.6674, 0.1976, 0.9134], ["O", 0.175, 0.2065, 0.8844], ["Mg", 0.3919, 0.2635, 0.823], ["Be", 0.8054, 0.1001, 0.8571], ["Be", 0.8908, 0.2426, 0.7124], ["O", 0.7156, 0.9445, 0.8667], ["Be", 0.6216, 0.4913, 0.7319], ["O", 0.7247, 0.0134, 0.8008], ["O", 0.6829, 0.8485, 0.9608], ["Mg", 0.5333, 0.6728, 0.9387], ["O", 0.4195, 0.3585, 0.8587], ["Mg", 0.4251, 0.1152, 0.7767], ["Be", 0.2517, 0.9217, 0.7276], ["O", 0.8626, 0.1691, 0.9584], ["O", 0.5134, 0.5014, 0.6484], ["O", 0.68, 0.5051, 0.6982], ["Be", 0.0891, 0.4776, 0.8778], ["Be", 0.6313, 0.3044, 0.8987], ["O", 0.1693, 0.3088, 0.9575], ["Mg", 0.0299, 0.6741, 0.9385], ["Mg", 0.6069, 0.1422, 0.7108], ["O", 0.2029, 0.2117, 0.6916], ["O", 0.1931, 0.3332, 0.6479], ["O", 0.642, 0.6728, 0.8581], ["Mg", 0.0708, 0.9269, 0.762], ["Mg", 0.0047, 0.3631, 0.8334], ["Mg", 0.2917, 0.825, 0.8671], ["O", 0.5056, 0.006, 0.9603], ["O", 0.1521, 0.8782, 0.7006], ["O", 0.3988, 0.9265, 0.7883], ["O", 0.4485, 0.3971, 0.7318], ["Be", 0.137, 0.5297, 0.7171], ["O", 0.093, 0.3879, 0.903], ["Mg", 0.7191, 0.7927, 0.7213], ["Mg", 0.8714, 0.0289, 0.6695], ["Mg", 0.8032, 0.8307, 0.8782], ["O", 0.6977, 0.4106, 0.8736], ["Mg", 0.1577, 0.2238, 0.7944], ["Be", 0.1757, 0.0075, 0.9507], ["O", 0.1641, 0.0029, 0.9162], ["Be", 0.7057, 0.3125, 0.7682], ["Be", 0.3907, 0.3948, 0.7626], ["Be", 0.9304, 0.0863, 0.749], ["O", 0.611, 0.1562, 0.7555], ["Mg", 0.8055, 0.6291, 0.7773], ["O", 0.9739, 0.2328, 0.6872], ["O", 0.533, 0.217, 0.8124], ["Be", 0.3937, 0.8381, 0.7615], ["O", 0.3072, 0.6545, 0.646], ["Mg", 0.3535, 0.5244, 0.6632], ["O", 0.702, 0.3673, 0.6452], ["O", 0.1133, 0.5288, 0.7518], ["Mg", 0.1785, 0.4808, 0.9406], ["Mg", 0.8318, 0.4848, 0.7154], ["O", 0.5022, 0.3101, 0.9133], ["Be", 0.2265, 0.521, 0.7821], ["O", 0.5013, 0.0135, 0.6444], ["Mg", 0.1469, 0.6608, 0.661], ["O", 0.0024, 0.9559, 0.8681], ["O", 0.5109, 0.8148, 0.7521], ["O", 0.1097, 0.3736, 0.7975], ["O", 0.9012, 0.2065, 0.7433], ["O", 0.0384, 0.0849, 0.7681], ["O", 0.2049, 0.8341, 0.8318], ["Be", 0.0044, 0.1479, 0.9476], ["Be", 0.1243, 0.6754, 0.7526], ["O", 0.8712, 0.6883, 0.9614], ["Be", 0.0704, 0.0479, 0.8988], ["O", 0.4257, 0.5464, 0.9043], ["O", 0.3289, 0.1549, 0.9605], ["Mg", 0.3631, 0.8301, 0.9381], ["Be", 0.2902, 0.8136, 0.8084], ["O", 0.0263, 0.5039, 0.9589], ["Mg", 0.9651, 0.3534, 0.7712], ["O", 0.5262, 0.5075, 0.9598], ["Mg", 0.845, 0.3459, 0.9392], ["Mg", 0.5367, 0.3411, 0.6696], ["Mg", 0.7075, 0.3808, 0.8305], ["O", 0.9599, 0.4678, 0.8638], ["O", 0.0538, 0.5958, 0.7008], ["O", 0.9722, 0.1907, 0.8574], ["Mg", 0.0108, 0.8626, 0.6673], ["O", 0.329, 0.1749, 0.6452], ["O", 0.2705, 0.0405, 0.7469], ["O", 0.5385, 0.6899, 0.6937], ["O", 0.2716, 0.6571, 0.8025], ["Mg", 0.8685, 0.311, 0.6634], ["Mg", 0.4091, 0.5589, 0.7237], ["O", 0.3441, 0.6587, 0.9576], ["O", 0.7234, 0.7106, 0.9143], ["O", 0.8469, 0.6615, 0.6454], ["Be", 0.1383, 0.3077, 0.687], ["Be", 0.8356, 0.5157, 0.6464], ["Mg", 0.8474, 0.842, 0.9449], ["Mg", 0.5431, 0.6836, 0.7735], ["Mg", 0.7151, 0.5322, 0.9403], ["Be", 0.8538, 0.4769, 0.8838], ["O", 0.456, 0.1608, 0.6947], ["O", 0.7908, 0.1333, 0.6439], ["O", 0.7265, 0.4435, 0.752], ["O", 0.4216, 0.7664, 0.8499], ["Be", 0.5831, 0.8311, 0.6789], ["O", 0.1713, 0.1247, 0.8284], ["Mg", 0.6719, 0.0074, 0.9411], ["Mg", 0.5832, 0.0416, 0.8839], ["Mg", 0.29, 0.4144, 0.8762], ["O", 0.3747, 0.0183, 0.8852]]}, "structure_after_r2scan": {"lattice_angstrom": [[9.567, 5.524, 0.0], [-9.567, 5.524, 0.0], [0.0, 0.0, 46.283]], "sites_fractional": [["Ga", 0.9957, 0.4981, 0.6038], ["Ga", 0.1638, 0.835, 0.6068], ["Ga", 0.0013, 0.0049, 0.6066], ["Ga", 0.1661, 0.3333, 0.6079], ["Ga", 0.3293, 0.6667, 0.6071], ["Ga", 0.3293, 0.1686, 0.6051], ["Ga", 0.4979, 0.4974, 0.6079], ["Ga", 0.6579, 0.834, 0.6075], ["Ga", 0.4951, 0.0004, 0.6045], ["Ga", 0.664, 0.3314, 0.6052], ["Ga", 0.832, 0.671, 0.605], ["Ga", 0.8244, 0.1595, 0.6053], ["N", 0.1625, 0.6671, 0.5924], ["N", 0.3281, 0.0003, 0.5919], ["N", 0.164, 0.1692, 0.5915], ["N", 0.3324, 0.5001, 0.5932], ["N", 0.494, 0.832, 0.5919], ["N", 0.4991, 0.3338, 0.5923], ["N", 0.6627, 0.6685, 0.5937], ["N", 0.8296, 0.9956, 0.5927], ["N", 0.6637, 0.1672, 0.5911], ["N", 0.8298, 0.5018, 0.5913], ["N", 0.9987, 0.8365, 0.5927], ["N", 0.9963, 0.3294, 0.5935], ["Ga", 0.1671, 0.6676, 0.5502], ["Ga", 0.3325, 1.0, 0.55], ["Ga", 0.1662, 0.1673, 0.55], ["Ga", 0.3333, 0.4999, 0.551], ["Ga", 0.4992, 0.8327, 0.5502], ["Ga", 0.4999, 0.3338, 0.5502], ["Ga", 0.6655, 0.667, 0.5508], ["Ga", 0.8329, 0.9988, 0.5505], ["Ga", 0.6664, 0.167, 0.5495], ["Ga", 0.8326, 0.5002, 0.5495], ["Ga", 0.0004, 0.8342, 0.5503], ["Ga", 0.0002, 0.3323, 0.5505], ["N", 0.0, 0.5, 0.5363], ["N", 0.1667, 0.8333, 0.5363], ["N", 0.0, 0.0, 0.5363], ["N", 0.1667, 0.3333, 0.5363], ["N", 0.3333, 0.6667, 0.5363], ["N", 0.3333, 0.1667, 0.5363], ["N", 0.5, 0.5, 0.5363], ["N", 0.6667, 0.8333, 0.5363], ["N", 0.5, 0.0, 0.5363], ["N", 0.6667, 0.3333, 0.5363], ["N", 0.8333, 0.6667, 0.5363], ["N", 0.8333, 0.1667, 0.5363], ["Ga", 0.0, 0.5, 0.494], ["Ga", 0.1667, 0.8333, 0.494], ["Ga", 0.0, 0.0, 0.494], ["Ga", 0.1667, 0.3333, 0.494], ["Ga", 0.3333, 0.6667, 0.494], ["Ga", 0.3333, 0.1667, 0.494], ["Ga", 0.5, 0.5, 0.494], ["Ga", 0.6667, 0.8333, 0.494], ["Ga", 0.5, 0.0, 0.494], ["Ga", 0.6667, 0.3333, 0.494], ["Ga", 0.8333, 0.6667, 0.494], ["Ga", 0.8333, 0.1667, 0.494], ["N", 0.1667, 0.6667, 0.4802], ["N", 0.3333, 1.0, 0.4802], ["N", 0.1667, 0.1667, 0.4802], ["N", 0.3333, 0.5, 0.4802], ["N", 0.5, 0.8333, 0.4802], ["N", 0.5, 0.3333, 0.4802], ["N", 0.6667, 0.6667, 0.4802], ["N", 0.8333, 1.0, 0.4802], ["N", 0.6667, 0.1667, 0.4802], ["N", 0.8333, 0.5, 0.4802], ["N", 0.0, 0.8333, 0.4802], ["N", 1.0, 0.3333, 0.4802], ["Ga", 0.1667, 0.6667, 0.4379], ["Ga", 0.3333, 1.0, 0.4379], ["Ga", 0.1667, 0.1667, 0.4379], ["Ga", 0.3333, 0.5, 0.4379], ["Ga", 0.5, 0.8333, 0.4379], ["Ga", 0.5, 0.3333, 0.4379], ["Ga", 0.6667, 0.6667, 0.4379], ["Ga", 0.8333, 1.0, 0.4379], ["Ga", 0.6667, 0.1667, 0.4379], ["Ga", 0.8333, 0.5, 0.4379], ["Ga", 0.0, 0.8333, 0.4379], ["Ga", 1.0, 0.3333, 0.4379], ["N", 0.0, 0.5, 0.424], ["N", 0.1667, 0.8333, 0.424], ["N", 0.0, 0.0, 0.424], ["N", 0.1667, 0.3333, 0.424], ["N", 0.3333, 0.6667, 0.424], ["N", 0.3333, 0.1667, 0.424], ["N", 0.5, 0.5, 0.424], ["N", 0.6667, 0.8333, 0.424], ["N", 0.5, 0.0, 0.424], ["N", 0.6667, 0.3333, 0.424], ["N", 0.8333, 0.6667, 0.424], ["N", 0.8333, 0.1667, 0.424], ["Ga", 0.0, 0.5, 0.3818], ["Ga", 0.1667, 0.8333, 0.3818], ["Ga", 0.0, 0.0, 0.3818], ["Ga", 0.1667, 0.3333, 0.3818], ["Ga", 0.3333, 0.6667, 0.3818], ["Ga", 0.3333, 0.1667, 0.3818], ["Ga", 0.5, 0.5, 0.3818], ["Ga", 0.6667, 0.8333, 0.3818], ["Ga", 0.5, 0.0, 0.3818], ["Ga", 0.6667, 0.3333, 0.3818], ["Ga", 0.8333, 0.6667, 0.3818], ["Ga", 0.8333, 0.1667, 0.3818], ["N", 0.1667, 0.6667, 0.3679], ["N", 0.3333, 1.0, 0.3679], ["N", 0.1667, 0.1667, 0.3679], ["N", 0.3333, 0.5, 0.3679], ["N", 0.5, 0.8333, 0.3679], ["N", 0.5, 0.3333, 0.3679], ["N", 0.6667, 0.6667, 0.3679], ["N", 0.8333, 1.0, 0.3679], ["N", 0.6667, 0.1667, 0.3679], ["N", 0.8333, 0.5, 0.3679], ["N", 0.0, 0.8333, 0.3679], ["N", 1.0, 0.3333, 0.3679], ["H", 0.3333, 1.0, 0.3459], ["H", 0.1667, 0.1667, 0.3459], ["H", 0.3333, 0.5, 0.3459], ["H", 0.5, 0.8333, 0.3459], ["H", 0.6667, 0.6667, 0.3459], ["H", 0.6667, 0.1667, 0.3459], ["H", 0.8333, 0.5, 0.3459], ["H", 0.0, 0.8333, 0.3459], ["H", 1.0, 0.3333, 0.3459], ["Ga", 0.0052, 0.5002, 0.9988], ["Ga", 0.1702, 0.8367, 1.0], ["Ga", 0.0034, 0.0, 0.0025], ["Ga", 0.1679, 0.3277, 0.9986], ["Ga", 0.3345, 0.6629, 0.9985], ["Ga", 0.3339, 0.1649, 0.001], ["Ga", 0.5063, 0.5006, 0.9999], ["Ga", 0.6687, 0.8345, 0.0009], ["Ga", 0.5002, 0.9985, 0.0006], ["Ga", 0.6719, 0.3359, 0.0007], ["Ga", 0.8417, 0.6694, 0.0007], ["Ga", 0.8377, 0.1667, 0.9993], ["N", 0.1704, 0.6681, 0.0128], ["N", 0.3363, 0.0007, 0.0147], ["N", 0.1698, 0.1673, 0.0149], ["N", 0.3348, 0.4966, 0.0127], ["N", 0.4992, 0.8303, 0.0137], ["N", 0.5022, 0.3323, 0.0139], ["N", 0.6718, 0.6679, 0.0138], ["N", 0.8359, 0.0011, 0.0144], ["N", 0.6706, 0.1661, 0.0134], ["N", 0.8399, 0.5015, 0.0139], ["N", 0.0048, 0.8349, 0.0151], ["N", 0.0044, 0.3334, 0.0131], ["Ga", 0.1672, 0.6669, 0.0554], ["Ga", 0.3335, 1.0, 0.0564], ["Ga", 0.1674, 0.1676, 0.0565], ["Ga", 0.3332, 0.4994, 0.0553], ["Ga", 0.4993, 0.8326, 0.0559], ["Ga", 0.5002, 0.3332, 0.056], ["Ga", 0.6674, 0.6668, 0.056], ["Ga", 0.8334, 0.0005, 0.0563], ["Ga", 0.6674, 0.1665, 0.0558], ["Ga", 0.8347, 0.5004, 0.056], ["Ga", 0.0007, 0.8333, 0.0566], ["Ga", 0.0007, 0.3335, 0.0555], ["N", 0.0, 0.5, 0.0699], ["N", 0.1667, 0.8333, 0.0699], ["N", 0.0, 0.0, 0.0699], ["N", 0.1667, 0.3333, 0.0699], ["N", 0.3333, 0.6667, 0.0699], ["N", 0.3333, 0.1667, 0.0699], ["N", 0.5, 0.5, 0.0699], ["N", 0.6667, 0.8333, 0.0699], ["N", 0.5, 0.0, 0.0699], ["N", 0.6667, 0.3333, 0.0699], ["N", 0.8333, 0.6667, 0.0699], ["N", 0.8333, 0.1667, 0.0699], ["Ga", 0.0, 0.5, 0.1122], ["Ga", 0.1667, 0.8333, 0.1122], ["Ga", 0.0, 0.0, 0.1122], ["Ga", 0.1667, 0.3333, 0.1122], ["Ga", 0.3333, 0.6667, 0.1122], ["Ga", 0.3333, 0.1667, 0.1122], ["Ga", 0.5, 0.5, 0.1122], ["Ga", 0.6667, 0.8333, 0.1122], ["Ga", 0.5, 0.0, 0.1122], ["Ga", 0.6667, 0.3333, 0.1122], ["Ga", 0.8333, 0.6667, 0.1122], ["Ga", 0.8333, 0.1667, 0.1122], ["N", 0.1667, 0.6667, 0.1261], ["N", 0.3333, 1.0, 0.1261], ["N", 0.1667, 0.1667, 0.1261], ["N", 0.3333, 0.5, 0.1261], ["N", 0.5, 0.8333, 0.1261], ["N", 0.5, 0.3333, 0.1261], ["N", 0.6667, 0.6667, 0.1261], ["N", 0.8333, 1.0, 0.1261], ["N", 0.6667, 0.1667, 0.1261], ["N", 0.8333, 0.5, 0.1261], ["N", 0.0, 0.8333, 0.1261], ["N", 1.0, 0.3333, 0.1261], ["Ga", 0.1667, 0.6667, 0.1683], ["Ga", 0.3333, 1.0, 0.1683], ["Ga", 0.1667, 0.1667, 0.1683], ["Ga", 0.3333, 0.5, 0.1683], ["Ga", 0.5, 0.8333, 0.1683], ["Ga", 0.5, 0.3333, 0.1683], ["Ga", 0.6667, 0.6667, 0.1683], ["Ga", 0.8333, 1.0, 0.1683], ["Ga", 0.6667, 0.1667, 0.1683], ["Ga", 0.8333, 0.5, 0.1683], ["Ga", 0.0, 0.8333, 0.1683], ["Ga", 1.0, 0.3333, 0.1683], ["N", 0.0, 0.5, 0.1822], ["N", 0.1667, 0.8333, 0.1822], ["N", 0.0, 0.0, 0.1822], ["N", 0.1667, 0.3333, 0.1822], ["N", 0.3333, 0.6667, 0.1822], ["N", 0.3333, 0.1667, 0.1822], ["N", 0.5, 0.5, 0.1822], ["N", 0.6667, 0.8333, 0.1822], ["N", 0.5, 0.0, 0.1822], ["N", 0.6667, 0.3333, 0.1822], ["N", 0.8333, 0.6667, 0.1822], ["N", 0.8333, 0.1667, 0.1822], ["Ga", 0.0, 0.5, 0.2245], ["Ga", 0.1667, 0.8333, 0.2245], ["Ga", 0.0, 0.0, 0.2245], ["Ga", 0.1667, 0.3333, 0.2245], ["Ga", 0.3333, 0.6667, 0.2245], ["Ga", 0.3333, 0.1667, 0.2245], ["Ga", 0.5, 0.5, 0.2245], ["Ga", 0.6667, 0.8333, 0.2245], ["Ga", 0.5, 0.0, 0.2245], ["Ga", 0.6667, 0.3333, 0.2245], ["Ga", 0.8333, 0.6667, 0.2245], ["Ga", 0.8333, 0.1667, 0.2245], ["N", 0.1667, 0.6667, 0.2383], ["N", 0.3333, 1.0, 0.2383], ["N", 0.1667, 0.1667, 0.2383], ["N", 0.3333, 0.5, 0.2383], ["N", 0.5, 0.8333, 0.2383], ["N", 0.5, 0.3333, 0.2383], ["N", 0.6667, 0.6667, 0.2383], ["N", 0.8333, 1.0, 0.2383], ["N", 0.6667, 0.1667, 0.2383], ["N", 0.8333, 0.5, 0.2383], ["N", 0.0, 0.8333, 0.2383], ["N", 1.0, 0.3333, 0.2383], ["H", 0.3333, 1.0, 0.2603], ["H", 0.1667, 0.1667, 0.2603], ["H", 0.3333, 0.5, 0.2603], ["H", 0.5, 0.8333, 0.2603], ["H", 0.6667, 0.6667, 0.2603], ["H", 0.6667, 0.1667, 0.2603], ["H", 0.8333, 0.5, 0.2603], ["H", 0.0, 0.8333, 0.2603], ["H", 1.0, 0.3333, 0.2603], ["Mg", 0.7989, 0.8907, 0.7903], ["O", 0.8224, 0.8327, 0.6875], ["O", 0.9647, 0.4952, 0.6441], ["O", 0.7604, 0.9107, 0.7488], ["Be", 0.6431, 0.6216, 0.8276], ["Mg", 0.3587, 0.3406, 0.9408], ["O", 0.3243, 0.4872, 0.7682], ["O", 0.9401, 0.6273, 0.7425], ["O", 0.6734, 0.1258, 0.8518], ["O", 0.6177, 0.9731, 0.6903], ["O", 0.8491, 0.5041, 0.915], ["O", 0.5068, 0.8517, 0.9126], ["Be", 0.2648, 0.6058, 0.8347], ["O", 0.1721, 0.8582, 0.9602], ["Mg", 0.3198, 0.1634, 0.8857], ["Mg", 0.6729, 0.6391, 0.6707], ["O", 0.7743, 0.2881, 0.7029], ["O", 0.694, 0.53, 0.8148], ["Mg", 0.5071, 0.1743, 0.9449], ["Mg", 0.6232, 0.9701, 0.7594], ["O", 0.1749, 0.4786, 0.8544], ["Be", 0.22, 0.9129, 0.9053], ["Mg", 0.3078, 0.1771, 0.7176], ["O", 0.6213, 0.6117, 0.7486], ["Be", 0.0452, 0.0922, 0.855], ["O", 0.2167, 0.4548, 0.7018], ["Be", 0.0326, 0.6874, 0.714], ["O", 0.6415, 0.8571, 0.647], ["O", 0.1817, 0.7581, 0.9082], ["O", 0.7741, 0.3056, 0.7953], ["Be", 0.6295, 0.0086, 0.6556], ["Mg", 0.6254, 0.1137, 0.8113], ["O", 0.9416, 0.0718, 0.9159], ["O", 0.9265, 0.8097, 0.793], ["Mg", 0.545, 0.4684, 0.8815], ["O", 0.0152, 0.0083, 0.9623], ["Mg", 0.5771, 0.8423, 0.8295], ["Mg", 0.3417, 0.0163, 0.6617], ["O", 0.6267, 0.7247, 0.8074], ["O", 0.2081, 0.7624, 0.7454], ["O", 0.6762, 0.3425, 0.9612], ["O", 0.1642, 0.8373, 0.6472], ["Mg", 0.0436, 0.8801, 0.8299], ["O", 0.0243, 0.0253, 0.6466], ["Be", 0.1836, 0.1756, 0.6572], ["O", 0.3112, 0.2451, 0.7834], ["Mg", 0.4998, 0.7141, 0.8825], ["Be", 0.0052, 0.2031, 0.8932], ["O", 0.6473, 0.1802, 0.9135], ["O", 0.1428, 0.1835, 0.8839], ["Mg", 0.3553, 0.2304, 0.8231], ["Be", 0.772, 0.0677, 0.8576], ["Be", 0.8637, 0.2244, 0.7129], ["O", 0.686, 0.9113, 0.8662], ["Be", 0.5834, 0.4633, 0.7329], ["O", 0.6869, 0.9863, 0.8002], ["O", 0.6727, 0.8434, 0.9611], ["Mg", 0.5204, 0.6665, 0.9391], ["O", 0.3872, 0.3276, 0.8587], ["Mg", 0.3919, 0.0864, 0.7765], ["Be", 0.2041, 0.8854, 0.7294], ["O", 0.8522, 0.1624, 0.9586], ["O", 0.5036, 0.4932, 0.648], ["O", 0.6527, 0.4885, 0.6993], ["Be", 0.0592, 0.4509, 0.8778], ["Be", 0.6094, 0.2838, 0.8982], ["O", 0.1585, 0.3024, 0.9575], ["Mg", 0.0146, 0.663, 0.938], ["Mg", 0.5858, 0.1241, 0.7109], ["O", 0.1806, 0.1877, 0.6912], ["O", 0.1834, 0.3227, 0.6476], ["O", 0.6121, 0.6398, 0.8595], ["Mg", 0.0501, 0.9312, 0.7629], ["Mg", 0.9698, 0.3354, 0.8339], ["Mg", 0.2617, 0.8012, 0.8673], ["O", 0.4949, 0.9987, 0.9606], ["O", 0.1, 0.8383, 0.704], ["O", 0.3619, 0.8984, 0.7895], ["O", 0.4147, 0.3716, 0.7322], ["Be", 0.1189, 0.4997, 0.7167], ["O", 0.0585, 0.363, 0.9039], ["Mg", 0.6982, 0.7676, 0.7211], ["Mg", 0.8634, 0.0209, 0.67], ["Mg", 0.775, 0.802, 0.8786], ["O", 0.6735, 0.3878, 0.8729], ["Mg", 0.1236, 0.2022, 0.7951], ["Be", 0.1665, 0.0035, 0.9508], ["O", 0.1519, 0.9959, 0.916], ["Be", 0.6623, 0.2805, 0.7693], ["Be", 0.3549, 0.3649, 0.7629], ["Be", 0.8849, 0.0581, 0.7494], ["O", 0.5734, 0.1257, 0.7555], ["Mg", 0.7716, 0.5995, 0.7762], ["O", 0.9608, 0.2249, 0.6895], ["O", 0.5025, 0.1936, 0.8117], ["Be", 0.3455, 0.8014, 0.7634], ["O", 0.301, 0.646, 0.6461], ["Mg", 0.3427, 0.513, 0.6641], ["O", 0.6948, 0.363, 0.6453], ["O", 0.0845, 0.4887, 0.7514], ["Mg", 0.166, 0.471, 0.9397], ["Mg", 0.793, 0.4584, 0.7191], ["O", 0.4822, 0.2938, 0.9128], ["Be", 0.191, 0.4908, 0.782], ["O", 0.4984, 0.0109, 0.6437], ["Mg", 0.1418, 0.6536, 0.6613], ["O", 0.9744, 0.93, 0.8692], ["O", 0.461, 0.777, 0.7527], ["O", 0.073, 0.347, 0.7985], ["O", 0.8515, 0.1735, 0.7433], ["O", 0.9993, 0.0703, 0.7685], ["O", 0.1678, 0.8041, 0.8328], ["Be", 0.9885, 0.1368, 0.948], ["Be", 0.0738, 0.6234, 0.7527], ["O", 0.8626, 0.6841, 0.961], ["Be", 0.0453, 0.0276, 0.899], ["O", 0.3947, 0.5165, 0.9062], ["O", 0.3187, 0.1509, 0.9605], ["Mg", 0.3466, 0.8205, 0.9392], ["Be", 0.2508, 0.7835, 0.8089], ["O", 0.0152, 0.4974, 0.9585], ["Mg", 0.9277, 0.3193, 0.7716], ["O", 0.5178, 0.502, 0.96], ["Mg", 0.8343, 0.3373, 0.9386], ["Mg", 0.5242, 0.3309, 0.6694], ["Mg", 0.6747, 0.3606, 0.8295], ["O", 0.9335, 0.446, 0.8633], ["O", 0.0531, 0.5735, 0.6993], ["O", 0.9376, 0.1621, 0.8579], ["Mg", 0.9957, 0.8498, 0.6687], ["O", 0.3212, 0.1704, 0.6447], ["O", 0.2401, 0.0172, 0.7461], ["O", 0.5227, 0.6773, 0.6934], ["O", 0.2339, 0.6285, 0.8028], ["Mg", 0.8603, 0.3074, 0.6645], ["Mg", 0.3948, 0.548, 0.7252], ["O", 0.3319, 0.6498, 0.9579], ["O", 0.7037, 0.6984, 0.9156], ["O", 0.8388, 0.6544, 0.6459], ["Be", 0.1249, 0.2916, 0.6892], ["Be", 0.8293, 0.5097, 0.6462], ["Mg", 0.8358, 0.8378, 0.9444], ["Mg", 0.5072, 0.6565, 0.7752], ["Mg", 0.7039, 0.5281, 0.9401], ["Be", 0.8298, 0.4587, 0.8831], ["O", 0.4399, 0.1479, 0.694], ["O", 0.7862, 0.129, 0.6446], ["O", 0.6718, 0.4063, 0.7533], ["O", 0.3881, 0.7381, 0.8504], ["Be", 0.5718, 0.8205, 0.6786], ["O", 0.1333, 0.0948, 0.8281], ["Mg", 0.6591, 0.9989, 0.9408], ["Mg", 0.5529, 0.0191, 0.8851], ["Mg", 0.2622, 0.3893, 0.8763], ["O", 0.3522, 0.9972, 0.8853]]}, "definitions": "The barrier for holes is the channel's valence edge less the insulator's, and that for electrons is the insulator's conduction edge less the channel's. By our own rule, the glass's valence edge passes over one filled level for every 20 anions, which in oxides usually puts it 0.2 to 0.7 eV under the highest, and with nitrogen can put it further. Its conduction edge passes over up to as many empty levels that are spread over fewer than ten atoms.", "run_times": ["r²SCAN and HSE06 on the channel's crystal (4 atoms): 11 s on 16 vCPUs (Intel Xeon).", "melt, quench and vibrations of the glass with PET-MAD, 6 runs (140 atoms): 1,570 to 3,437 s each on 4 vCPUs (AMD EPYC, Intel Xeon).", "r²SCAN relaxation of the glass in the DFT code, 6 runs (140 atoms): 161 to 598 s each on 16 vCPUs (Intel Xeon).", "levels of the glass in the DFT code, once with HSE06 and twice with dielectric-dependent PBE0, 6 runs (140 atoms): 346 to 838 s each on 16 vCPUs (Intel Xeon).", "melt and quench of the insulator on the channel with PET-MAD, 10 runs (323 atoms): 619 to 3,010 s each on 16 vCPUs (AMD EPYC, Intel Xeon).", "r²SCAN relaxation of the stack in the DFT code, 10 runs (413 atoms): 394 to 1,127 s each on 16 vCPUs (Intel Xeon)."]}